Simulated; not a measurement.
{"formula": "V(PO4)F", "space_group": "P-1", "property": "band gap and magnetic moments under pressure", "method": {"name": "r²SCAN+U (U = 1 eV on V), from cells of slightly less and more volume with the shape and atoms relaxed, at 0 K", "program": "dft", "known_error": "In our tests of r²SCAN on nine mostly stiff crystals without moments, the gap's dE/d ln V was on average 1.0 eV from the measured one and its dE/dP 7 meV per GPa, though a soft crystal's error per GPa can be many times that, and those tests say nothing of a magnet's slopes."}, "notes": ["The remaining notes are on the crystal's structure and ground state.", "r²SCAN+U can choose the wrong magnetic order, or give one to a crystal that really has none.", "A U can give moments to a compound with one d electron that really has none, as it does the metal SrVO₃, and VO₂, whose ions really pair."], "caution": "Some of these results are doubtful; see the notes after them.", "values": {"gap_slope_with_pressure_meV_per_GPa": 0.2, "gap_slope_with_log_volume_eV": -0.01, "least_direct_gap_slope_with_log_volume_eV": 0.14, "log_moment_slope_with_log_volume": 0.2, "hydrostatic_bulk_modulus_GPa": 66.0}, "structure": {"cell": {"a": 5.107, "b": 5.133, "c": 7.234, "alpha": 108.01, "beta": 109.4, "gamma": 94.69}, "sites": [["V", "1a", 0, 0, 0], ["V", "1h", 0.5, 0.5, 0.5], ["P", "2i", 0.1221, 0.4253, 0.7613], ["O", "2i", 0.1614, 0.2696, 0.9123], ["O", "2i", 0.1745, 0.6616, 0.4092], ["O", "2i", 0.1874, 0.7447, 0.8867], ["O", "2i", 0.3436, 0.3708, 0.6592], ["F", "2i", 0.32, 0.1509, 0.2658]], "relaxed_in": "r²SCAN+U (U = 1 eV on V)", "starting_structure": "a calculated one from the Alexandria database"}, "ground_state": {"method": "r²SCAN+U", "program": "dft", "energy_above_hull_meV_per_atom": 6, "band_gap_eV": 1.26, "magnetic_order": "ferromagnetic"}, "notes_on_the_results": {"notes": ["With 2% less and more volume (steps of 0.02 in ln V), and the shape and atoms relaxed, in the same magnetic order, the pressure changes by +1.36 and −1.28 GPa, which is a bulk modulus of 66.0 GPa. Each 1% of volume changes a by 0.34%, b by 0.36% and c by 0.27%, and the angles too.", "The r²SCAN+U gap changes by −1 meV when squeezed and by −2 meV when stretched, so dE/d ln V is −0.01 eV and dE/dP is 0.2 meV per GPa. The two sides differ, so that slope is rough.", "The least direct gap changes by −4 meV when squeezed and by +2 meV when stretched, so its dE/d ln V is 0.14 eV and its dE/dP is −2.1 meV per GPa.", "The integral of the spin density's size, which is 0.18 μB per atom, changes by −0.39% when squeezed and by +0.43% when stretched, so d ln m/d ln V is 0.20. The net moment doesn't change.", "A slope of under 1 eV in the volume is within the method's error, so even its sign is unsure.", "The remaining notes are on the crystal's structure and ground state.", "The crystal lies 6 meV per atom above another structure of this formula, one from the Materials Project in space group C2/c."]}, "run_times": {"this_property": ["r²SCAN+U relaxation in a fixed cell, 11 runs (14 atoms, 280 k-points, spin-polarised): from 33 s (1 step) to 84 s (7 steps) on 16 vCPUs (AMD EPYC), summing to 12 min.", "r²SCAN+U single point with band energies, 3 runs (14 atoms, 280 k-points, spin-polarised): from 21 s (bands at 108 k-points) to 34 s (bands at 109 k-points) on 16 vCPUs (AMD EPYC), summing to 81 s.", "Together these used 3.5 vCPU-hours."]}}